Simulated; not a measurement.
{"formula": "Tm5Pd2In4", "space_group": "Pbam", "property": "Bader charges", "method": {"name": "r²SCAN, with Bader's analysis of the density", "program": "our DFT code", "known_error": "In our tests on ten compounds of lanthanides with 4f in the core, our DFT code's charge on the lanthanide was 0.03 to 0.08 e higher than VASP's, and no other element's differed by more."}, "notes": ["Sites are numbered by element in the order of the structure's list, and are given only where an element's atoms differ by 0.05 e or more.", "A Bader charge is not an oxidation state: in a salt it's usually smaller, and in an alloy it also counts how the atoms share the space.", "Our own script averages the atoms' charges, and gives any maximum of the density on a bond between two like atoms of a non-metal or metalloid to those atoms.", "Electrons between the atoms, as in an electride, count as an atom's unless the density has a maximum there.", "The remaining notes are on the crystal's structure and ground state.", "Tm is calculated as trivalent, with its 4f electrons held in the core, so their moment and levels are left out. Its PAW file is pslibrary's, regenerated with an added f projector that was set by agreement with VASP."], "structure": {"cell": {"a": 7.934, "b": 17.967, "c": 3.588}, "sites": [["Tm", "2a", 0, 0, 0], ["Tm", "4g", 0.1178, 0.4166, 0], ["Tm", "4g", 0.2457, 0.2197, 0], ["Pd", "4h", 0.0301, 0.3045, 0.5], ["In", "4h", 0.0759, 0.8506, 0.5], ["In", "4h", 0.2086, 0.5678, 0.5]], "relaxed_in": "r²SCAN", "starting_structure": "a calculated one from the Materials Project"}, "values": {"mean_charges_e": {"Tm": 1.45, "Pd": -1.6, "In": -1.01}, "charges_of_unlike_sites_e": {"Tm1": 1.3, "Tm2": 1.4, "Tm3": 1.57, "In1": -0.87, "In2": -1.14}, "mean_basin_volumes_Å3": {"Tm": 17.2, "Pd": 24.9, "In": 30.0}}, "ground_state": {"method": "r²SCAN", "program": "our DFT code", "energy_above_hull_meV_per_atom": 0, "magnetic_order_without_4f_moments": "none"}, "run_times": {"this_property": ["Our DFT code, r²SCAN single point with Bader charges (22 atoms, 180 k-points): 43 s on 16 vCPUs (AMD EPYC)."]}}